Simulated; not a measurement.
{"formula": "Sr2La4P3O2", "space_group": "I4/mmm", "property": "orbital make-up of the electronic states", "method": {"name": "r²SCAN+rVV10, with Löwdin's projections of the states", "program": "our DFT code", "known_error": "In our tests on 61 crystals, our DFT code and VASP agreed within 0.05 eV on a centre and 1 point on a share nine times in ten, but another choice of orbitals often changes a share by 10 to 60% of itself, and typically moves a centre by 0.1 eV, or by 0.3 for an early metal's d and 0.7 for a metal's p."}, "notes": ["Our DFT code projects the states on free atoms' orbitals, made orthogonal by Löwdin's method, and our own script averages over energy, so counts and shares are approximate.", "A shell's centre is the mean energy of the middle 80% of its filled states, over all its element's atoms, and its marks are the means around their 10% and 90% points. Its count includes its share of the bonds, so a formally empty shell has one too.", "What a shell has below the lowest energy that is counted, as in the 2s bands of N, O and F, is left out, so its count can be short.", "Energies are from the Fermi level, and states are counted down to −12 eV. A shell may have gaps between its marks, so its centre is a mean and needn't be a level. Weight in a distant band can pull a mark far out, and the centre too.", "Densities of states are of both spins, and are converged to about 5%, except beside narrow peaks and in dips. Those at the Fermi level are averaged over about 0.1 eV, so beside a steep edge they take in its tail.", "The rest of the states lies in shells that aren't named, such as most elements' outer s, or in no orbital, as between the atoms. Most metals' empty p shells aren't projected on, so their neighbours' counts and shares take in part of that weight.", "The empty d shell of Sr is projected on for the shares, and not for the counts.", "The d shells of Sr and La are wide enough to take in part of the neighbours' states, so their weight in the filled states and at the Fermi level can be too high.", "The f shell of La is empty in the free atom, so its count is mixed in from other states, and its weight in the filled states and at the Fermi level depends much on the projection."], "values": {"filled_shells": {"La 5d": {"electrons_per_atom": 1.9, "centre_eV": -2.98, "lower_mark_eV": -7.5, "upper_mark_eV": -0.4}, "La 4f": {"electrons_per_atom": 0.2, "centre_eV": -3.0, "lower_mark_eV": -5.8, "upper_mark_eV": -0.4}, "P 3p": {"electrons_per_atom": 4.2, "centre_eV": -2.68, "lower_mark_eV": -3.6, "upper_mark_eV": -2.0}, "O 2p": {"electrons_per_atom": 4.8, "centre_eV": -5.22, "lower_mark_eV": -5.9, "upper_mark_eV": -4.3}}, "states_at_the_fermi_level_per_eV_per_atom": 0.19, "mean_states_per_eV_per_atom_in_ranges_from_the_fermi_level": {"−1.5 to 0 eV": 0.18, "−0.3 to 0 eV": 0.21, "0 to 0.3 eV": 0.24, "0 to 1.5 eV": 0.71}, "shares_at_the_fermi_level_percent": {"La 5d": 78, "La 4f": 9, "Sr 4d": 4, "P 3p": 3, "O 2p": 1, "the rest": 5}, "states_at_the_fermi_level_per_eV_per_atom_of_its_element": {"Sr 4d": 0.045, "La 5d": 0.41, "La 4f": 0.05, "P 3p": 0.021, "O 2p": 0.011}}, "structure": {"cell": {"a": 4.753, "c": 24.265}, "sites": [["Sr", "4e", 0, 0, 0.2981], ["La", "8g", 0, 0.5, 0.0787], ["P", "2a", 0, 0, 0], ["P", "4e", 0, 0, 0.1705], ["O", "4e", 0, 0, 0.3986]], "relaxed_in": "r²SCAN+rVV10", "starting_structure": "a calculated one from the Alexandria database"}, "ground_state": {"method": "r²SCAN+rVV10", "program": "our DFT code", "energy_above_hull_meV_per_atom": 77, "magnetic_order": "none"}, "notes_on_the_results": {"notes": ["Within 1.5 eV of the Fermi level the density of states, per eV and atom and averaged over about 0.1 eV, is highest (1.36) at the upper end of that range. Unaveraged, it is under 0.002, as in a gap or a very light band, from about −1.68 to −1.28 eV."]}, "run_times": {"this_property": ["Our DFT code, r²SCAN+rVV10 single point with density of states, 2 runs (11 atoms, 8×8×8 k-mesh, 14×14×14 k-mesh for the density of states): 24 to 71 s each on 16 vCPUs.", "Of these, the runs added for the analysis of the shells (methods run: r²SCAN+rVV10) used 19 vCPU-minutes.", "Of these, the runs added for the analysis of the Fermi level (methods run: r²SCAN+rVV10) used 6.4 vCPU-minutes.", "A calculation may also rest on runs that weren't added for it."]}}